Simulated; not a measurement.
{"property": "core-level binding energies and their shifts (XPS)", "surface": "bare cubic TaN(100), distorted", "species": "MoCl5 (molybdenum pentachloride), adsorbed whole. Its Mo is bonded to 1 N and 2 Ta of the surface; 4 of its Cl are each bonded to 1 Ta of the surface.", "structure_from": "r²SCAN+rVV10 in our DFT code relaxed it, after a search with a learned potential. It's the lowest structure found in which the adsorbate stays whole, and its reactions, which may lead lower, weren't searched for. In that functional it lies at -7.94 eV from the clean slab and the free adsorbate.", "series": ["Core levels after adsorption of compounds of Mo on bare cubic TaN(100), distorted, changing the ligands", "Core levels after adsorption of the compounds MCl5 on bare cubic TaN(100), distorted, changing the central atom M", "Core levels after adsorption of MoCl5 on the bare (100) faces of cubic nitrides and carbides, changing the compound"], "slab": "The slab was cut from the bulk crystal, with 3 atomic layers. The lowest is held at the bulk's places. The best arrangements from annealing with the learned potential PET-MAD-S were at most 0.01 eV lower in DFT. Here its cell has 48 Ta, 48 N, Mo and 5 Cl in all, on 1.54 nm², which makes 0.65 of the added species per nm². Real cubic TaN has vacancies. This perfect, thin slab distorts, which lifts one top N in four and lowers the energy by about 0.17 eV for each top Ta. That pattern is this cell's, not a measured one, and an adsorbate can change it. The clean face is metastable, as a rearranged form of a slab of 64 atoms lies about 0.9 eV lower in r²SCAN+rVV10.", "definition": "A binding energy is the energy that takes one electron out of that atom's core shell, with the other electrons relaxed and the nuclei held, as in the main line of an X-ray photoelectron spectrum (XPS). It counts from the Fermi level. For a shift from a gas, the clean face's work function is added. A shift is this line less the other, so that a positive one is a higher binding energy. Its initial-state part is the change in the depth of the shell's Kohn–Sham level without a hole, and its final-state part is the rest, which is negative where the hole is better screened. Satellites, multiplets and vibrations are left out.", "method": "Plane-wave PAW DFT in VASP 6.6.1, in r²SCAN, RPBE and PBEsol, all on that one structure, with a cutoff of 450 eV, real-space projectors, Gaussian smearing of 0.15 eV, a Γ-centred 3×3 mesh, and the Coulomb kernel cut off across the vacuum. The PAW files are Ta_pv, N_GW, Mo_sv and Cl_GW. Each energy is the difference of two self-consistent total energies, with and without the hole (ΔSCF). The hole is spherical and has no spin, and the rest of the core is frozen. The runs are spin-polarised, with a free moment. The electron goes to the Fermi level. Our own classical correction, for a charge and its mirror image with the calculated dipole, takes out the repulsion of the hole's periodic images. Where a run lost the species' moment, it was started again with a moment held at first and then freed, and the lower state is used, unless that start failed or strongly magnetised the slab. Charges are Bader's, from critic2, and count the hole's own. They're only a rough guide to a shift, since a hole makes its atom's basin swell, and the border between two atoms of one element moves easily. So a species' gain of Bader electrons overstates what the hole draws from the slab, most of all where its atom is bonded to the surface. A bond here is a distance within about 0.4 Å of the sum of two covalent radii.", "scale": "The calculation gives only differences, so each functional is made to match one measured line of each element, which no shift depends on: Mo 3d5/2 at 227.9 eV from the Fermi level in molybdenum (as given by the X-Ray Data Booklet); Cl 2p3/2 at 207.39 eV in HCl gas (as given by Beach, 1985); Ta 4f7/2 at 21.6 eV from the Fermi level in tantalum (as given by the X-Ray Data Booklet); N 1s at 405.52 eV in NH3 gas (as given by Jana and Herbert, 2023).", "known_errors": "Our lab check was on faces of metals, clean and with atoms or small molecules. r²SCAN missed 19 measured shifts of the substrate's own top atoms by 0.07 eV on average, or 20% of their mean size (RPBE by 0.06 eV and PBEsol by 0.06 eV), and by 0.1 at most, and had the right sign in 15 of the 15 of 0.2 eV or more. It missed 34 binding energies by 0.20 eV on average, or 0.05% (RPBE by 0.26 eV and PBEsol by 0.27 eV), and by 0.7 at most. In a change of those from one species or surface to another it missed by 0.29 eV, or 23% of the changes' mean size. That met our own marks. It had no case like this one, with such a species on this sort of substrate, so these values' errors may be larger. A transition metal's own line in a compound is less sure: r²SCAN missed 6 measured shifts of Ti, Cr, Fe and Co between gases by 0.45 eV on average, or 18% (HSE06 by 0.30 eV). The scale of Mo and Ta is set in a metallic crystal, and carries over to other materials less well. On such scales r²SCAN's binding energies of gases were off from measurements by -0.1 to +0.1 eV for Sn, -1.2 to -0.3 eV for Ti, -1.1 to -0.3 eV for Cr, +0.3 to +0.4 eV for Fe and +0.2 to +0.9 eV for Co (at most 0.3%), and no other element was tested. A distance between such a line and another element's has that error too, and shifts between like compounds should be surer. On the molecules by which we chose the PAW files, r²SCAN's shifts differed on average from those of all-electron PySCF, whose whole core relaxes, by 0.17 eV for Mo (3%; 4 molecules; 0.04 eV in the final-state part alone), 0.09 eV for Cl (3%; 7 molecules; 0.03 eV in the final-state part alone), 0.19 eV for Ta (6%; 3 molecules; 0.07 eV in the final-state part alone) and 0.04 eV for N (1%; 8 molecules; 0.02 eV in the final-state part alone). In tests on Al, Cu or Ru, a line moved by 0.02 eV on average and 0.07 at most with the holes twice as far apart, at the same coverage (6 holes, in PBEsol); by 0.01 eV on average and 0.02 at most with a finer k-mesh (6 holes, in PBEsol); by 0.04 eV on average and 0.14 at most with a cutoff of 600 eV and exact projectors (6 holes, in r²SCAN). At the top of a tall species the holes' distance moved one by 0.11 eV. No thicker slab of a metal was tested. No shift of a surface species from a free molecule was checked against measurements, and such a one also has the error of the face's vacuum level. The lines are for this coverage, and include the field of the species in the other cells. In three PBEsol tests outside metals, a quarter of the coverage moved a line by 0.14 to 0.37 eV, or 14 to 27% of the species' change to the vacuum level. A line also depends on its structure: bonds 0.02 Å shorter moved one molecule's Hf 4f by 0.22 eV.", "substrate": {"about": "Its own lines are of a hole in a supercell of 128 atoms of the bulk crystal, at the slab's calculated lattice. The scales' crystals have lattices of their own, so even a pure metal's line can differ a little from the one that sets its scale.", "doubt": "Ta's levels in the clean slab's middle lie 0.8 eV higher than the bulk's, from the Fermi level in r²SCAN. So the slab is probably too thin, or too distorted, and its lines and shifts may be off by as much.", "binding_energy_eV": {"Ta 4f7/2": {"r²SCAN": 24.02, "RPBE": 23.92, "PBEsol": 23.89}, "N 1s": {"r²SCAN": 398.42, "RPBE": 398.45, "PBEsol": 398.64}}, "clean_face's_work_function_eV": {"r²SCAN": 3.28, "RPBE": 3.18, "PBEsol": 3.49}, "work_function_with_the_species_in_r²SCAN_eV": 4.81}, "lines": [{"line": "Mo 3d5/2", "atom": "Mo1", "which_is": "Mo in MoCl5, bonded to 5 Cl, and to N and 2 Ta of the surface", "atoms_like_it_with_itself": 1, "bond_lengths_ang": {"Cl": [2.39, 2.44, 2.44, 2.52, 2.52], "surface N": [2.23], "surface Ta": [2.76, 2.76]}, "height_over_the_clean_face's_outermost_heavy_atom_ang": 1.6, "doubt": "The atom has a moment, so its measured line is split by the hole's spin, and this is only about the mean of those parts.", "binding_energy_eV": {"r²SCAN": 228.35, "RPBE": 228.29, "PBEsol": 228.32}, "shifts": [{"from": "free Mo(CO)6's Mo bonded to 6 C", "eV": {"r²SCAN": -3.22, "RPBE": -3.24, "PBEsol": -2.98}, "initial-state_part_in_r²SCAN_eV": -0.08, "final-state_part_in_r²SCAN_eV": -3.14}], "in_r²SCAN": {"bader_charge_without_and_with_the_hole_e": [1.33, 0.95], "species'_gain_of_bader_electrons_with_the_hole": 1.19, "moment_without_and_with_the_hole_muB": [0.74, 0.0], "correction_for_the_hole's_images_already_included_eV": 0.0}}, {"line": "Cl 2p3/2", "atom": "Cl2", "which_is": "Cl in MoCl5, bonded to Mo, and to Ta of the surface", "atoms_like_it_with_itself": 2, "bond_lengths_ang": {"Mo": [2.52], "surface Ta": [2.46]}, "height_over_the_clean_face's_outermost_heavy_atom_ang": 1.8, "binding_energy_eV": {"r²SCAN": 199.04, "RPBE": 199.05, "PBEsol": 199.08}, "shifts": [{"from": "free HCl's Cl bonded to H", "eV": {"r²SCAN": -5.07, "RPBE": -5.16, "PBEsol": -4.82}, "initial-state_part_in_r²SCAN_eV": -1.23, "final-state_part_in_r²SCAN_eV": -3.84}], "in_r²SCAN": {"bader_charge_without_and_with_the_hole_e": [-0.6, -0.01], "species'_gain_of_bader_electrons_with_the_hole": 0.63, "correction_for_the_hole's_images_already_included_eV": -0.01}}, {"line": "Cl 2p3/2", "atom": "Cl3", "which_is": "Cl in MoCl5, bonded to Mo, and to Ta of the surface", "atoms_like_it_with_itself": 2, "bond_lengths_ang": {"Mo": [2.44], "surface Ta": [2.41]}, "height_over_the_clean_face's_outermost_heavy_atom_ang": 1.9, "binding_energy_eV": {"r²SCAN": 199.27, "RPBE": 199.27, "PBEsol": 199.29}, "shifts": [{"from": "free HCl's Cl bonded to H", "eV": {"r²SCAN": -4.84, "RPBE": -4.94, "PBEsol": -4.61}, "initial-state_part_in_r²SCAN_eV": -0.82, "final-state_part_in_r²SCAN_eV": -4.02}], "in_r²SCAN": {"bader_charge_without_and_with_the_hole_e": [-0.56, -0.03], "species'_gain_of_bader_electrons_with_the_hole": 0.68, "correction_for_the_hole's_images_already_included_eV": -0.01}}, {"line": "Cl 2p3/2", "atom": "Cl4", "which_is": "Cl in MoCl5, bonded to Mo", "atoms_like_it_with_itself": 1, "bond_lengths_ang": {"Mo": [2.39]}, "height_over_the_clean_face's_outermost_heavy_atom_ang": 4.0, "binding_energy_eV": {"r²SCAN": 197.35, "RPBE": 197.45, "PBEsol": 197.49}, "shifts": [{"from": "free HCl's Cl bonded to H", "eV": {"r²SCAN": -6.76, "RPBE": -6.76, "PBEsol": -6.41}, "initial-state_part_in_r²SCAN_eV": -3.19, "final-state_part_in_r²SCAN_eV": -3.57}], "in_r²SCAN": {"bader_charge_without_and_with_the_hole_e": [-0.6, 0.02], "species'_gain_of_bader_electrons_with_the_hole": 0.76, "correction_for_the_hole's_images_already_included_eV": -0.11}}, {"line": "Ta 4f7/2", "atom": "Ta5", "which_is": "surface Ta bonded to 5 N, and to Cl and Mo of the species", "atoms_like_it_with_itself": 2, "bond_lengths_ang": {"N": [2.22, 2.22, 2.23, 2.31, 2.34], "species Cl": [2.41], "species Mo": [2.76]}, "height_over_the_clean_face's_outermost_heavy_atom_ang": -0.4, "binding_energy_eV": {"r²SCAN": 24.04, "RPBE": 23.93, "PBEsol": 23.91}, "shifts": [{"from": "the substrate's own line", "eV": {"r²SCAN": 0.02, "RPBE": 0.01, "PBEsol": 0.02}, "initial-state_part_in_r²SCAN_eV": -0.08, "final-state_part_in_r²SCAN_eV": 0.1}], "in_r²SCAN": {"bader_charge_without_and_with_the_hole_e": [1.93, 1.44], "moment_without_and_with_the_hole_muB": [-0.1, -0.32], "correction_for_the_hole's_images_already_included_eV": 0.0}}, {"line": "N 1s", "atom": "N6", "which_is": "surface N bonded to 5 Ta, and to Mo of the species", "atoms_like_it_with_itself": 1, "bond_lengths_ang": {"Ta": [2.22, 2.22, 2.22, 2.22, 2.27], "species Mo": [2.23]}, "height_over_the_clean_face's_outermost_heavy_atom_ang": -0.6, "binding_energy_eV": {"r²SCAN": 397.92, "RPBE": 398.01, "PBEsol": 398.22}, "shifts": [{"from": "the substrate's own line", "eV": {"r²SCAN": -0.5, "RPBE": -0.44, "PBEsol": -0.42}, "initial-state_part_in_r²SCAN_eV": -0.53, "final-state_part_in_r²SCAN_eV": 0.03}], "in_r²SCAN": {"bader_charge_without_and_with_the_hole_e": [-1.75, -1.45], "correction_for_the_hole's_images_already_included_eV": 0.0}}, {"line": "Ta 4f7/2", "atom": "Ta7", "which_is": "surface Ta bonded to 5 N, and to Cl of the species", "atoms_like_it_with_itself": 2, "bond_lengths_ang": {"N": [2.15, 2.21, 2.22, 2.23, 2.3], "species Cl": [2.46]}, "height_over_the_clean_face's_outermost_heavy_atom_ang": -0.7, "binding_energy_eV": {"r²SCAN": 24.04, "RPBE": 23.9, "PBEsol": 23.87}, "shifts": [{"from": "the substrate's own line", "eV": {"r²SCAN": 0.02, "RPBE": -0.01, "PBEsol": -0.02}, "initial-state_part_in_r²SCAN_eV": -0.07, "final-state_part_in_r²SCAN_eV": 0.09}], "in_r²SCAN": {"bader_charge_without_and_with_the_hole_e": [1.97, 1.47], "moment_without_and_with_the_hole_muB": [0.02, 0.14], "correction_for_the_hole's_images_already_included_eV": 0.0}}], "agreement_of_the_functionals": {"shifts_whose_sign_they_agree_on": 5, "shifts_whose_sign_they_disagree_on": 0, "other_shifts_within_0.1_eV_of_zero_in_one_or_more": 2, "their_mean_span": "0.20 eV, or 7% of the shifts' mean size"}, "clean_face's_top_atoms'_binding_energies_in_r²SCAN_eV": ["N bonded to 5 Ta, 0.0 Å deep: 397.65", "Ta bonded to 5 N, 0.7 Å deep: 23.85", "N bonded to 5 Ta, 0.6 Å deep: 397.33"], "structure": {"about": "In Å, with z along the outward normal. The atoms with lines are numbered, and the rest of the species and the slab's nearest atoms follow.", "cell_ang": [[12.409, 0.0, 0.0], [0.0, 12.409, 0.0], [0.0, 0.0, 19.0]], "atoms": ["Mo1 0.00 0.00 0.00", "Cl2 1.86 -1.69 0.20", "Cl3 -1.70 1.71 0.32", "Cl4 0.12 0.00 2.38", "Ta5 -1.20 1.44 -2.02", "N6 0.47 0.00 -2.18", "Ta7 1.92 1.68 -2.26", "Cl 1.86 1.68 0.20", "Cl -1.71 -1.71 0.31", "N 3.45 3.18 -2.10", "N 0.26 3.12 -2.04", "Ta 1.92 -1.68 -2.26", "Ta -1.20 -1.44 -2.02", "N -2.88 0.00 -2.20", "N 1.85 1.35 -4.46", "Ta 0.13 0.00 -4.42", "N 3.49 0.00 -2.19", "N -1.23 1.72 -4.31", "N -2.81 3.13 -2.20", "Ta 3.24 3.07 -4.32", "Ta 0.48 3.09 -4.28", "N 1.85 -1.35 -4.46", "Ta 1.75 4.76 -2.28", "Ta -2.60 0.00 -4.37", "N -2.81 -3.13 -2.20", "N 0.26 -3.12 -2.04", "Ta 3.60 0.00 -4.33", "N 3.45 -3.18 -2.10", "Ta 5.11 1.62 -2.29", "N -1.23 -1.72 -4.31", "Ta -4.45 1.66 -2.29", "Ta -1.09 4.78 -2.27", "Ta -2.92 3.09 -4.40"]}, "run_times": ["the ground state of a slab in VASP, in PBEsol and then RPBE and then r²SCAN (102 atoms): 2,716 s on 32 vCPUs (AMD EPYC).", "the ground state of a slab in VASP, in r²SCAN and then RPBE and then PBEsol (102 atoms): 2,589 s on 32 vCPUs (AMD EPYC).", "a core hole of a slab in VASP, in PBEsol and then RPBE and then r²SCAN, 7 runs (102 atoms): 2,359 to 4,471 s each on 32 vCPUs (AMD EPYC, Intel Xeon).", "a core hole of a slab in VASP, in r²SCAN and then RPBE and then PBEsol, 7 runs (102 atoms): 3,391 to 9,554 s each on 32 vCPUs (AMD EPYC, Intel Xeon)."]}